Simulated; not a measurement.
{"formula": "In2SbTe", "space_group": "P4/mmm", "property": "relaxed structure and formation energy", "method": {"name": "r²SCAN+rVV10", "program": "dft", "known_error": "On compounds with a large volume per atom in our tests, it missed measured formation enthalpies by 0.06 eV per atom and volumes by 1.7% on average. Its competing phases and elements may have used one too. Put on one zero, their energies agreed within 0.13 meV per atom in nine of ten, but about one magnetic run in fifty ended in another state."}, "notes": ["A learned potential took the relaxation's first steps, and DFT finished it. No distortion of lower symmetry was looked for, except any that an order of spins or orbitals brings, so the crystal may be unstable against one.", "The values with spin–orbit coupling rest on a further run, with no atom moved. All the others leave it out.", "The hull is built from a list of measured and predicted phases of these elements, in the same method. Most of those were relaxed by a learned potential and then loosely by DFT, which in a few left the potential's cell as it was.", "The states at the Fermi level are averaged over about 0.1 eV.", "A label such as In1 counts that element's sites, in the structure's order.", "The formation energy is relative to fcc In, rhombohedral Sb and trigonal Te.", "Our list of phases has no other structure of this formula, so none was compared."], "values": {"formation_energy_eV_per_atom": -0.253, "energy_above_hull_meV_per_atom": 67, "cohesive_energy_eV_per_atom": 2.9, "band_gap_eV": 0.0, "states_at_fermi_level_per_eV_per_atom": 0.3, "unenhanced_sommerfeld_coefficient_mJ_per_K2_per_mol_of_atoms": 0.71, "density_g_per_cm3": 6.98, "volume_Å3_per_atom": 28.51, "magnetic_order": "none", "formation_energy_with_spin_orbit_eV_per_atom": -0.251, "band_gap_with_spin_orbit_eV": 0.0, "states_at_fermi_level_with_spin_orbit_per_eV_per_atom": 0.31, "dimensions_of_bonding": 3, "is_polar": false, "nearest_neighbours_Å": {"In–Sb": 3.05, "In–Te": 3.05}, "neighbours": {"In1": "2 Sb at 3.05 Å and 4 Te at 3.06 Å", "In2": "2 Te at 3.05 Å and 4 Sb at 3.06 Å", "Sb": "6 In (2 at 3.05 and 4 at 3.06 Å) [octahedron]", "Te": "6 In (2 at 3.05 and 4 at 3.06 Å) [TeIn₆ octahedron]"}, "lowest_mixture_of_other_formulas": [{"formula": "InSb", "space_group": "F-43m", "share_of_atoms": 0.5, "formation_energy_eV_per_atom": -0.201, "structure_is_from": "the Materials Project"}, {"formula": "InTe", "space_group": "R3m", "share_of_atoms": 0.5, "formation_energy_eV_per_atom": -0.439, "structure_is_by_analogy": true}], "energy_above_that_mixture_meV_per_atom": 67}, "structure": {"cell": {"a": 4.324, "c": 6.1}, "sites": [["In", "1a", 0, 0, 0], ["In", "1d", 0.5, 0.5, 0.5], ["Sb", "1b", 0, 0, 0.5], ["Te", "1c", 0.5, 0.5, 0]], "relaxed_in": "r²SCAN+rVV10", "before_relaxation": {"source": "a calculated one from the Alexandria database", "space_group": "P4/mmm", "cell": {"a": 4.383, "c": 6.186}, "sites": [["In", "1a", 0, 0, 0], ["In", "1d", 0.5, 0.5, 0.5], ["Sb", "1b", 0, 0, 0.5], ["Te", "1c", 0.5, 0.5, 0]]}}, "notes_on_the_results": {"notes": ["Through its 4 Te, In1 shares edges with 4 In, and corners with 12 In (In–Te–In 90 to 180°). Through its 2 Te, In2 shares corners with 10 In (In–Te–In 90 to 180°). That count leaves out Sb.", "No moments survive from a start with parallel spins."]}, "run_times": {"relaxation_and_ground_state": ["The learned potential PET-MAD, first guess at the structure, which DFT may not use (4 atoms): 10 s on 4 vCPUs (Intel Xeon).", "r²SCAN+rVV10 single point, 3 runs (4 atoms): from 5 s (256 k-points, light settings) to 11 s (256 k-points, spin-polarised, light settings) on 4 vCPUs (Intel Xeon), summing to 22 s.", "r²SCAN+rVV10 relaxation, 2 runs (4 atoms): 6 s (360 k-points, 4 steps) and 15 s (1,792 k-points, 5 steps) on 4 vCPUs.", "r²SCAN+rVV10 single point with band energies (4 atoms, 392 k-points, bands at 193 k-points): 6 s on 4 vCPUs (AMD EPYC 9R45).", "r²SCAN+rVV10 single point with density of states (4 atoms, 1,372 k-points): 12 s on 4 vCPUs (Intel Xeon 6975P-C).", "r²SCAN+rVV10+SOC single point with density of states (4 atoms, 1,372 k-points): 55 s on 4 vCPUs (Intel Xeon Platinum 8488C).", "Together these used 8.4 vCPU-minutes."]}}